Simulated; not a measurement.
{"formula": "As2Se3", "space_group": "P2_1/c", "property": "a dopant's or impurity's charge states, levels and formation energy", "of": {"defect": "Au on As's site", "site": ["As", "4e", 0.108, 0.1757, 0.4892]}, "series": ["Guests on As's site in As2Se3 (P2_1/c)", "Au on As's site in different crystals"], "results": {"r²SCAN+rVV10": {"method": {"name": "r²SCAN+rVV10 supercell at one k-point, searched from several starting structures in PBEsol, corrected for its size, and set against HSE06's band edges, with the energies of the states that are stable or nearly so from a larger supercell of 120 atoms at four k-points", "program": "VASP 6.6.1 for the supercells and the alignment of the band edges, and our DFT code for the host's permittivities, gap in HSE06 and competing phases, with our own scripts for the search, the relaxations and the size correction", "known_error": "As it's run here, against 33 measured levels of 4d and 5d metals on a site (21 in Si or Ge), this method was 0.18 eV off on average, or 14% of the gap (35% at worst), and mostly too high, where guessing mid-gap is 26% off. Any that it didn't find in the gap (5) count as at its edge. That passed our mark. The tests of the method as it's run here weren't blind: the calculation, and our rules for which values count, were refined after results on those cases had been seen, though nothing was fitted to them. Formation energies were checked only for 8 interstitial 3d metals in Si, and were 0.43 eV (16%) from measured ones on average, and mostly too low.", "formation_energies": "They are VASP's, all raised by 0.05 eV, which is our DFT code's difference from it on single points at a charge of −1, each with its own elements. That is because VASP's PAW files here are lighter."}, "values": {"host_band_gap_in_HSE06_eV": 2.0, "stable_charges": [2, 1, 0, -1, -2], "transition_levels": [{"charges": "+2/+1", "above_valence_band_eV": 0.24, "below_conduction_band_eV": 1.75}, {"charges": "+1/0", "above_valence_band_eV": 0.33, "below_conduction_band_eV": 1.67}, {"charges": "0/-1", "above_valence_band_eV": 0.84, "below_conduction_band_eV": 1.16}, {"charges": "-1/-2", "above_valence_band_eV": 1.41, "below_conduction_band_eV": 0.59}], "formation_energy_with_fermi_level_at_valence_band_top_eV": {"+2": 0.78, "+1": 1.02, "0": 1.35, "-1": 2.19, "-2": 3.6}, "formation_energy_with_fermi_level_in_mid_gap_eV": 1.2, "growth_for_these_energies": {"favours_the_defect": "most", "chemical_potentials_from_elements_at_0_K_eV": {"Au": -0.18, "As": -0.34}, "in_equilibrium_with": ["elemental Se", "solid AuSe from the Materials Project"]}, "unpaired_electrons": {"+2": 0, "+1": 1, "0": 0, "-1": 1, "-2": 0}}, "bader_charges": {"method": "Bader's partition of r²SCAN+rVV10's density in our DFT code, on VASP's structures and spins, in units of e. They are usually much smaller than formal charges.", "by_the_cell's_charge": {"+2": {"guest": 0.04, "atom_that_it_replaces": 0.53, "nearest_neighbours": [{"element": "As", "count": 1, "mean_charge": 0.54, "in_the_perfect_crystal": 0.53}, {"element": "Se", "count": 2, "mean_charge": -0.14, "in_the_perfect_crystal": -0.36}]}, "+1": {"guest": 0.12, "atom_that_it_replaces": 0.53, "nearest_neighbours": [{"element": "Se", "count": 4, "mean_charge": -0.24, "in_the_perfect_crystal": -0.37}]}, "0": {"guest": 0.08, "atom_that_it_replaces": 0.53, "nearest_neighbours": [{"element": "Se", "count": 3, "mean_charge": -0.25, "in_the_perfect_crystal": -0.36}]}, "−1": {"guest": 0.04, "atom_that_it_replaces": 0.53, "nearest_neighbours": [{"element": "Se", "count": 3, "mean_charge": -0.33, "in_the_perfect_crystal": -0.36}]}, "−2": {"guest": -0.02, "atom_that_it_replaces": 0.53, "nearest_neighbours": [{"element": "Se", "count": 2, "mean_charge": -0.38, "in_the_perfect_crystal": -0.37}]}}}, "second_code": {"method": "Our DFT code repeated the stable states in r²SCAN+rVV10 as single points on VASP's structures and spins, with its own PAW files and its own energies of the elements. It then searched each for a lower electronic state, with the spin free and the atoms held. The structures, the band edges, any change in a larger supercell and any hydrogen-like estimate are taken from the first calculation, so those aren't checked.", "levels_above_valence_band": {"(+2/+1)": {"VASP_eV": 0.24, "dft_eV": 0.25, "difference_as_percent_of_the_gap": 0.3}, "(+1/0)": {"VASP_eV": 0.33, "dft_eV": 0.33, "difference_as_percent_of_the_gap": -0.2}, "(0/−1)": {"VASP_eV": 0.84, "dft_eV": 0.85, "difference_as_percent_of_the_gap": 0.5}, "(−1/−2)": {"VASP_eV": 1.41, "dft_eV": 1.42, "difference_as_percent_of_the_gap": 0.7}}, "formation_energy_from_the_elements_in_mid_gap": {"VASP_eV": 1.31, "dft_eV": 1.36, "difference_as_percent": 3.7}, "search_by_charge": {"+2": "It found no state more than 0.05 eV lower.", "+1": "It found no state more than 0.05 eV lower.", "0": "It found no state more than 0.05 eV lower.", "−1": "It found no state more than 0.05 eV lower.", "−2": "It found no state more than 0.05 eV lower."}}, "g0w0": {"method": "Our DFT code ran G₀W₀ from r²SCAN, without spin–orbit coupling, on the host's own cell, with a k-mesh of 4×2×2, and on the defect's closed shells, with the supercell's 60 sites and one k-point. A closed shell's quasiparticle gives the level with the atoms held, and our own code corrects that for the cell's size, taking its charge as a point. VASP's energy of the relaxation that follows is added where an electron leaves, and subtracted where one arrives. A level that takes several electrons at once is the mean of its steps. These levels weren't converged in the cell's size or checked against measurements, and a d or f level can depend strongly on the functional from which G₀W₀ starts.", "host's_gap_eV": 2.13, "levels": {"(+2/+1)": {"r²SCAN+rVV10's_level_as_percent_of_HSE06's_gap": 12, "G₀W₀'s_level_above_its_valence_band_eV": 0.38, "as_percent_of_its_gap": 18, "steps": [{"from_charge": 2, "to_charge": 1, "change_in_a_larger_supercell_eV": -0.06}]}, "(+1/0)": {"r²SCAN+rVV10's_level_as_percent_of_HSE06's_gap": 17, "G₀W₀'s_level_above_its_valence_band_eV": 0.27, "as_percent_of_its_gap": 13, "steps": [{"from_charge": 0, "to_charge": 1, "change_in_a_larger_supercell_eV": -0.03}]}, "(0/−1)": {"r²SCAN+rVV10's_level_as_percent_of_HSE06's_gap": 42, "G₀W₀'s_level_above_its_valence_band_eV": 0.85, "as_percent_of_its_gap": 40, "steps": [{"from_charge": 0, "to_charge": -1, "change_in_a_larger_supercell_eV": -0.02}]}, "(−1/−2)": {"r²SCAN+rVV10's_level_as_percent_of_HSE06's_gap": 70, "G₀W₀'s_level_above_its_valence_band_eV": 1.55, "as_percent_of_its_gap": 72, "steps": [{"from_charge": -2, "to_charge": -1, "change_in_a_larger_supercell_eV": -0.06}]}}}}, "HSE06": {"method": {"name": "HSE06 supercell at one k-point, with the atoms relaxed from where r²SCAN+rVV10 left them after a search in PBEsol, and from its own state with a further hole, and corrected for its size, with r²SCAN+rVV10's changes of energy in a larger supercell of 120 atoms at four k-points", "program": "Our DFT code, after the semilocal runs in VASP 6.6.1, with our own scripts for the search, the relaxations and the size correction", "known_error": "As it's run here, against 33 measured levels of 4d and 5d metals on a site (21 in Si or Ge), this method was 0.12 eV off on average, or 10% of the gap (32% at worst), and mostly too high, where guessing mid-gap is 26% off. Any that it didn't find in the gap (6) count as at its edge. That passed our mark. The tests of the method as it's run here weren't blind: the calculation, and our rules for which values count, were refined after results on those cases had been seen, though nothing was fitted to them."}, "values": {"host_band_gap_eV": 2.04, "stable_charges": [2, 0, -1, -2], "further_charges_may_be_stable": true, "transition_levels": [{"charges": "+2/0", "above_valence_band_eV": 0.48, "below_conduction_band_eV": 1.56}, {"charges": "0/-1", "above_valence_band_eV": 0.82, "below_conduction_band_eV": 1.22}, {"charges": "-1/-2", "above_valence_band_eV": 1.49, "below_conduction_band_eV": 0.55}], "capture_of_a_carrier": {"charge_before": 0, "captures": "electron", "zero_phonon_line_eV": 1.22, "mean_phonon_energy_meV": 17, "huang_rhys_factor": 15.2, "classical_barrier_to_nonradiative_capture_eV": 0.93, "emission_peak_if_radiative_eV": 0.97, "emission_width_at_300_K_eV": 0.27}}}, "DD-RSH-CAM": {"method": {"name": "DD-RSH-CAM supercell at one k-point, with the atoms relaxed from where r²SCAN+rVV10 left them after a search in PBEsol, and from its own state with a further hole, and corrected for its size, with r²SCAN+rVV10's changes of energy in a larger supercell of 120 atoms at four k-points", "program": "Our DFT code, after the semilocal runs in VASP 6.6.1, with our own scripts for the search, the relaxations and the size correction", "known_error": "As it's run here, against 31 measured levels of 4d and 5d metals on a site (21 in Si or Ge), this method was 0.17 eV off on average, or 13% of the gap (32% at worst), and mostly too high, where guessing mid-gap is 25% off. Any that it didn't find in the gap (6) count as at its edge. That passed our mark. It gave no value for 2 more. The tests of the method as it's run here weren't blind: the calculation, and our rules for which values count, were refined after results on those cases had been seen, though nothing was fitted to them."}, "values": {"host_band_gap_eV": 2.16, "stable_charges": [2, 0, -1, -2], "further_charges_may_be_stable": true, "transition_levels": [{"charges": "+2/0", "above_valence_band_eV": 0.59, "below_conduction_band_eV": 1.56}, {"charges": "0/-1", "above_valence_band_eV": 0.84, "below_conduction_band_eV": 1.32}, {"charges": "-1/-2", "above_valence_band_eV": 1.52, "below_conduction_band_eV": 0.63}], "capture_of_a_carrier": {"charge_before": 0, "captures": "electron", "zero_phonon_line_eV": 1.32, "mean_phonon_energy_meV": 16, "huang_rhys_factor": 15.5, "classical_barrier_to_nonradiative_capture_eV": 1.16, "emission_peak_if_radiative_eV": 1.07, "emission_width_at_300_K_eV": 0.27}}}}, "formation_energy_from_the_elements_in_mid_gap": {"about": "The guest comes from its element at 0 K, and any atom that it replaces returns to its own, so no compound limits their chemical potentials. The Fermi level is in the middle of HSE06's gap, and each method has its own lowest charge there. The elements have r²SCAN's structures and magnetic orders in each method, but for weak moments and moves worth under 0.05 eV, and any change that r²SCAN found in a larger supercell is added in each, unless the notes on HSE06 say otherwise. Unless it's noted otherwise, the r²SCAN and rev-vdW-DF2 values are VASP's, shifted by our DFT code's difference from it on single points in r²SCAN. The HSE06 value comes from the same code and supercells as its levels, with no dispersion forces. The rev-vdW-DF2 value comes from single points in VASP on r²SCAN's structures and spins, at each charge within 0.5 eV of the lowest in r²SCAN. HSE06's and rev-vdW-DF2's formation energies haven't been checked against measurements.", "r²SCAN+rVV10": {"program": "VASP, shifted towards our DFT code", "charge": -1, "energy_eV": 1.36}, "HSE06": {"program": "our DFT code", "charge": -1, "energy_eV": 1.31, "by_charge_with_fermi_level_at_valence_band_top_eV": {"+2": 0.56, "0": 1.51, "−1": 2.33, "−2": 3.82}}, "rev-vdW-DF2": {"program": "VASP, shifted towards our DFT code", "charge": -1, "energy_eV": 1.46}, "agreement": {"on_the_sign": "they agree", "spread_eV": 0.15, "spread_as_percent_of_the_mean_size": 11}}, "explaining_quantities": {"about": "These are for the first supercell, and the charges that came out stable, except those whose energy is only an estimate. Each functional relaxes from the last one's structure, and stops once it's predicted to gain under 8 meV more (16 in r²SCAN, after its first step), so distances may be a few hundredths of an Å off its own minimum, or still the last one's. One k-point can split bonds that should be equal, by as much as 6% for a soft centre in a narrow gap, and so a splitting of that size doesn't show a real distortion. A guest's move off its site may be false too. Orbitals are Kohn–Sham ones at the supercell's one k-point, which misses the band edges, and count from that functional's own valence-band top with no correction for the cell's charge, so they aren't transition levels. The nearest atoms needn't all be bonded.", "host_band_edges_on_r²SCAN+rVV10's_structure_with_the_mean_potentials_aligned": {"r²SCAN+rVV10": {"valence_band_top_eV": 0.0, "conduction_band_bottom_eV": 1.48}, "HSE06": {"valence_band_top_eV": -0.25, "conduction_band_bottom_eV": 1.75}}, "host_static_permittivity_in_r²SCAN_principal_values": [7.4, 12.0, 14.9], "r²SCAN+rVV10": {"moments_and_shares": "within VASP's atomic spheres", "nearest_atoms_of_the_replaced_atom_Å": {"Se": [2.4, 2.44, 2.46]}, "by_charge": {"+2": {"nearest_atoms_Å": {"Se": [2.43, 2.48], "As": [2.66]}, "guest_off_its_site_Å": 1.65, "largest_move_of_a_host_atom_Å": 1.66, "the_cell's_moment_μB": 0, "highest_filled_orbital": {"eV": -0.12, "percent_on_the_guest": 0}, "lowest_empty_orbital": {"eV": 1.31, "percent_on_the_guest": 2}}, "+1": {"nearest_atoms_Å": {"Se": [2.47, 2.54, 2.66, 2.85]}, "guest_off_its_site_Å": 0.41, "largest_move_of_a_host_atom_Å": 0.93, "the_cell's_moment_μB": 1, "moment_on_the_guest_μB": 0.17, "highest_filled_orbital": {"eV": 0.11, "percent_on_the_guest": 20}, "lowest_empty_orbital": {"eV": 0.52, "percent_on_the_guest": 26}}, "0": {"nearest_atoms_Å": {"Se": [2.41, 2.44, 2.5]}, "guest_off_its_site_Å": 0.96, "largest_move_of_a_host_atom_Å": 0.73, "the_cell's_moment_μB": 0, "highest_filled_orbital": {"eV": -0.08, "percent_on_the_guest": 8}, "lowest_empty_orbital": {"eV": 0.61, "percent_on_the_guest": 24}}, "-1": {"nearest_atoms_Å": {"Se": [2.43, 2.45, 2.63]}, "guest_off_its_site_Å": 1.0, "largest_move_of_a_host_atom_Å": 0.67, "the_cell's_moment_μB": 1, "moment_on_the_guest_μB": 0.17, "highest_filled_orbital": {"eV": 0.45, "percent_on_the_guest": 23}, "lowest_empty_orbital": {"eV": 0.96, "percent_on_the_guest": 26}}, "-2": {"nearest_atoms_Å": {"Se": [2.44, 2.44, 3.02], "As": [3.04]}, "guest_off_its_site_Å": 1.34, "largest_move_of_a_host_atom_Å": 0.6, "the_cell's_moment_μB": 0, "highest_filled_orbital": {"eV": 0.71, "percent_on_the_guest": 16}, "lowest_empty_orbital": {"eV": 1.61, "percent_on_the_guest": 1}}}}, "HSE06": {"moments_and_shares": "Hirshfeld's and Voronoi's, in our DFT code", "nearest_atoms_of_the_replaced_atom_Å": {"Se": [2.38, 2.42, 2.44]}, "by_charge": {"+2": {"nearest_atoms_Å": {"Se": [2.45, 2.48], "As": [2.67]}, "guest_off_its_site_Å": 1.64, "largest_move_of_a_host_atom_Å": 1.66, "the_cell's_moment_μB": 0, "highest_filled_orbital": {"eV": -0.13, "percent_on_the_guest": 0}, "lowest_empty_orbital": {"eV": 1.98, "percent_on_the_guest": 3}}, "0": {"nearest_atoms_Å": {"Se": [2.41, 2.44, 2.48]}, "guest_off_its_site_Å": 1.02, "largest_move_of_a_host_atom_Å": 0.75, "the_cell's_moment_μB": 0, "highest_filled_orbital": {"eV": -0.12, "percent_on_the_guest": 4}, "lowest_empty_orbital": {"eV": 1.04, "percent_on_the_guest": 19}}, "-1": {"nearest_atoms_Å": {"Se": [2.43, 2.46, 2.61]}, "guest_off_its_site_Å": 1.02, "largest_move_of_a_host_atom_Å": 0.67, "the_cell's_moment_μB": 1, "moment_on_the_guest_μB": 0.22, "highest_filled_orbital": {"eV": 0.47, "percent_on_the_guest": 17}, "lowest_empty_orbital": {"eV": 1.46, "percent_on_the_guest": 20}}, "-2": {"nearest_atoms_Å": {"Se": [2.43, 2.45, 3.03]}, "guest_off_its_site_Å": 1.32, "largest_move_of_a_host_atom_Å": 0.62, "the_cell's_moment_μB": 0, "highest_filled_orbital": {"eV": 0.82, "percent_on_the_guest": 11}, "lowest_empty_orbital": {"eV": 2.19, "percent_on_the_guest": 0}}}}, "DD-RSH-CAM": {"moments_and_shares": "Hirshfeld's and Voronoi's, in our DFT code", "nearest_atoms_of_the_replaced_atom_Å": {"Se": [2.38, 2.42, 2.44]}, "by_charge": {"+2": {"nearest_atoms_Å": {"Se": [2.47, 2.5], "As": [2.69]}, "guest_off_its_site_Å": 1.64, "largest_move_of_a_host_atom_Å": 1.64, "the_cell's_moment_μB": 0, "highest_filled_orbital": {"eV": -0.14, "percent_on_the_guest": 0}, "lowest_empty_orbital": {"eV": 2.12, "percent_on_the_guest": 3}}, "0": {"nearest_atoms_Å": {"Se": [2.42, 2.45, 2.5]}, "guest_off_its_site_Å": 1.01, "largest_move_of_a_host_atom_Å": 0.76, "the_cell's_moment_μB": 0, "highest_filled_orbital": {"eV": -0.13, "percent_on_the_guest": 2}, "lowest_empty_orbital": {"eV": 1.15, "percent_on_the_guest": 18}}, "-1": {"nearest_atoms_Å": {"Se": [2.44, 2.47, 2.63]}, "guest_off_its_site_Å": 1.01, "largest_move_of_a_host_atom_Å": 0.68, "the_cell's_moment_μB": 1, "moment_on_the_guest_μB": 0.2, "highest_filled_orbital": {"eV": 0.39, "percent_on_the_guest": 15}, "lowest_empty_orbital": {"eV": 1.57, "percent_on_the_guest": 18}}, "-2": {"nearest_atoms_Å": {"Se": [2.45, 2.47, 3.03]}, "guest_off_its_site_Å": 1.3, "largest_move_of_a_host_atom_Å": 0.63, "the_cell's_moment_μB": 0, "highest_filled_orbital": {"eV": 0.78, "percent_on_the_guest": 10}, "lowest_empty_orbital": {"eV": 2.32, "percent_on_the_guest": 0}}}}}, "structure": {"host": {"relaxed_in": "r²SCAN+rVV10", "relaxed_by": "our DFT code", "cell": {"a": 4.322, "b": 9.996, "c": 12.807, "beta": 109.2}, "sites": [["As", "4e", 0.108, 0.1757, 0.4892], ["As", "4e", 0.3747, 0.1973, 0.7645], ["Se", "4e", 0.1281, 0.6193, 0.5974], ["Se", "4e", 0.3178, 0.0911, 0.3468], ["Se", "4e", 0.4401, 0.702, 0.3782]], "starting_structure": "a measured one from the Crystallography Open Database"}, "defect_in_r²SCAN+rVV10": {"supercell_vectors_Å": [[0.0, 9.996, 0.0], [0.104, 0.0, 12.094], [12.967, 0.0, 0.006]], "the_16_nearest_atoms_from_the_guest_by_charge_Å": {"+2": [["Se", 1.58, -1.24, 1.35], ["Se", -0.24, 2.06, -1.36], ["As", -1.55, -2.1, -0.5], ["Se", 1.31, 0.92, -2.76], ["As", -0.27, 1.92, 2.66], ["Se", -3.02, -1.29, 1.25], ["As", 3.07, -2.08, -0.51], ["Se", 1.55, 3.23, 1.52], ["Se", 1.58, -3.19, -2.07], ["As", 0.76, -3.4, 2.25], ["Se", -3.18, 2.57, 0.73], ["Se", -3.36, 0.36, -2.48], ["Se", -0.73, -4.13, 0.51], ["As", 4.01, 1.53, -0.85], ["As", -2.23, 2.37, -3.03], ["Se", 1.12, 0.79, 4.28]], "+1": [["Se", 1.56, 0.93, 1.67], ["Se", -1.99, -0.81, -1.35], ["Se", 1.69, -1.2, -1.66], ["Se", -1.0, 2.45, -1.06], ["Se", -2.7, 0.88, 1.79], ["As", 0.22, -0.1, 3.39], ["As", 2.29, 0.92, -2.57], ["As", -2.24, 1.18, -2.78], ["As", -0.53, -3.92, 0.4], ["As", -3.98, -0.3, 0.12], ["Se", 2.01, -2.98, 1.98], ["Se", 0.1, 3.99, 1.4], ["Se", -2.16, -3.08, 1.99], ["Se", 3.89, 1.72, -0.94], ["Se", -0.62, 0.21, -4.33], ["As", 4.52, -0.33, 0.1]], "0": [["Se", 0.63, 1.23, 1.98], ["Se", 0.55, -1.39, -1.93], ["Se", -1.55, 1.68, -1.02], ["As", 1.35, 0.67, -2.86], ["As", -0.85, -0.09, 3.34], ["Se", 2.94, 1.49, -1.19], ["As", 3.52, -0.54, -0.08], ["Se", 0.95, -3.15, 1.83], ["Se", -3.68, 0.59, 1.58], ["As", -3.01, 0.71, -2.68], ["Se", -3.5, -1.41, -1.66], ["Se", -1.04, 3.84, 1.26], ["As", -1.79, -4.13, 0.16], ["Se", -1.62, -0.24, -4.42], ["As", 2.5, -4.01, 0.15], ["As", 3.57, -0.33, 3.28]], "-1": [["Se", 0.53, 1.4, 1.92], ["Se", 0.54, -1.31, -2.0], ["Se", -1.65, 1.74, -1.07], ["As", 1.18, 0.81, -2.89], ["As", 3.36, -0.29, -0.11], ["As", -0.94, 0.14, 3.28], ["Se", 2.77, 1.71, -1.25], ["Se", 0.79, -2.93, 1.83], ["Se", -3.81, 0.83, 1.51], ["As", -3.11, 0.91, -2.7], ["As", -1.98, -3.78, 0.14], ["Se", -3.75, -1.23, -1.75], ["As", 2.32, -3.76, 0.11], ["Se", -1.26, 4.14, 1.15], ["As", 3.38, -0.02, 3.24], ["Se", -1.75, -0.08, -4.48]], "-2": [["Se", 0.28, 1.69, 1.73], ["Se", 0.28, -1.08, -2.17], ["Se", -1.83, 2.03, -1.28], ["As", 3.03, 0.11, -0.26], ["Se", 0.38, -2.56, 1.66], ["As", 0.75, 1.12, -3.0], ["As", -1.24, 0.51, 3.1], ["Se", 2.38, 2.08, -1.41], ["As", 1.92, -3.36, -0.05], ["As", -2.32, -3.41, -0.05], ["As", 2.99, 0.43, 3.08], ["Se", -4.1, 1.27, 1.3], ["As", -3.37, 1.39, -2.84], ["Se", -4.12, -0.81, -1.95], ["Se", 0.31, -0.41, 4.75], ["Se", 4.41, 1.39, 1.34]]}}}, "notes": {"on all the methods": ["Charges from +2 to −2 were calculated, in a supercell of 60 atoms whose images lie 10.0 Å apart. There, at one mean-value k-point, away from Γ, VASP relaxed 122 defect structures with PBEsol, and then, with r²SCAN+rVV10, the best at each charge that the defect held. A relaxation stops, often at its first step in the second functional, once it is predicted to gain under 4 meV more in the first or 8 meV in the second (16 after its first step), and that gain is counted. One that runs out of steps may have up to 50 meV left. The size correction (after Kumagai and Oba) uses a static permittivity of 7.4 to 14.9 by axis. Of the structures in PBEsol, 60 began from random distortions on the reported site, at charges of +2, +1, 0, −1 and −2, and three of these came to no usable end. Where PBEsol left other forms near the best there, the lowest few were relaxed in r²SCAN+rVV10 too. Last, eight in PBEsol began from the best structure of a nearby charge. That stage, with its finds carried to nearby charges, lowered the first supercell's own state by 0.18 eV at 0. Since the first supercell's size can decide between close structures, six more of them, at charges of +2, 0, −1 and −2, were relaxed in r²SCAN+rVV10 in a larger one too. For the charge −2 such a structure lies 0.13 eV (7% of HSE06's gap) below the earlier choice there, and 0.05 eV below it in the first supercell. It takes that one's place in both cells. A structure that was replaced didn't go on to the hybrids, in which it could be the lower. Each of two sites of As had its own search through the charges. The numbers here are for the site As1, on which the defect costs least in r²SCAN+rVV10, to within 0.1 eV, in mid-gap.", "The levels on the other site are only for information, and are from r²SCAN+rVV10's energies in the first supercell, counted from HSE06's valence-band top. On As2 it costs 0.18 eV more in mid-gap, and has (+2/+1) at 0.20 eV; (+1/0) at 0.33 eV; (0/−1) at 1.03 eV; (−1/−2) at 1.41 eV.", "An electron that might trap itself beside it wasn't sought.", "Only the nearest neighbours are listed, so longer bonds may be left out.", "An element's sites are numbered in the order in which the structure lists them.", "Every value leaves out spin–orbit coupling, which in r²SCAN+rVV10 hardly changes the host's gap. It is strong in the 5d shell of Au, so any level or spin that involves that shell is less sure.", "The host was relaxed with its symmetry kept. On a coarser k-mesh that both codes took, VASP's gap with the supercell's PAW files differs from our DFT code's in HSE06 by −0.006 eV (−0.3%), and in DD-RSH-CAM by +0.011 eV (+0.5%).", "DD-RSH-CAM's share of exact exchange comes from the electronic permittivity in r²SCAN, and wasn't made self-consistent. Fitted to the screening in the random-phase approximation on r²SCAN's bands, its inverse range is 1.20 Å⁻¹.", "The search can still miss a lower structure. In 91 settled defects of a random sample, twelve further random starting structures at each charge that they held lowered the least energy at some Fermi level by over 0.1 eV in 11, in r²SCAN's first supercell. The median of those falls was 0.4 eV (17% of the gap), and the largest 1.9 eV. Counting unstable charges too, 27 of 424 states fell by over 0.1 eV. This record's values include no such further random structures.", "At a charge of 0, the stage with random starts replaced the search's earlier state, for a gain of under 0.5 eV. That earlier state may not have gone on to any larger supercell or hybrid, where it could be the lower. ", "To scale any error here, 0.1 eV is 5% of this crystal's gap in HSE06. The tests and other runs of ours that the methods' notes cite mostly used earlier builds of the programs."], "on r²SCAN+rVV10": ["Aligned by the mean electrostatic potential, HSE06's valence-band top lies 0.25 eV below r²SCAN+rVV10's, and its conduction-band bottom 0.26 eV above r²SCAN+rVV10's, whose gap is 1.48 eV with the supercell's settings. Unless it is said below, a deep level stays put while those edges move, so its depth changes by that edge's shift.", "With r²SCAN+rVV10, VASP also relaxed the states that are stable or nearly so in a larger supercell, of 120 atoms whose images lie 15.7 Å apart, and corrected them likewise. That changed their energies by +0.09 eV at +2, +0.03 eV at +1, 0.00 eV at 0, −0.02 eV at −1 and −0.08 eV at −2. In that cell they and the perfect crystal were last relaxed with four k-points in place of one, which by itself changed their energies by up to 0.02 eV. The results include those changes, while the structures and the relaxation that follows a capture are the first cell's. Any other charge takes the change of the nearest one that was repeated, or of that one's earlier structure where the larger cell chose another. Counting from the valence-band top, and with the structures that the larger cell chose, the first cell alone gave (+2/+1) at 0.30 eV; (+1/0) at 0.36 eV; (0/−1) at 0.86 eV; (−1/−2) at 1.47 eV.", "At a charge of 0, it has 3 Se at 2.41 to 2.50 Å, where As had 3 Se at 2.39 to 2.45 Å, and lies 1.0 Å off the site, and one Se atom has moved 0.7 Å away from the defect's site. At a charge of −1, with one unpaired electron and 60% of the atoms' spin on one Se and one Au, it has 3 Se at 2.43 to 2.63 Å, where As had 3 Se at 2.39 to 2.45 Å, and lies 1.0 Å off the site. At a charge of +1, with one unpaired electron and 55% of the atoms' spin on one Se and one Au, it has 4 Se at 2.47 to 2.85 Å, where As had 3 Se at 2.39 to 2.45 Å, and lies 0.4 Å off the site, and 2 Se atoms have moved 0.7 to 0.9 Å off their sites, and two Se have formed a bond of 2.49 Å. At a charge of +2, it has 2 Se at 2.43 to 2.48 Å and 1 As at 2.66 Å, where As had 3 Se at 2.39 to 2.45 Å (of which 2 Se are now 3.19 to 3.89 Å away), and lies 1.6 Å off the site, and one Se atom has moved 1.7 Å towards the defect's site, and two Se have formed a bond of 2.38 Å. At a charge of −2, it has 2 Se at 2.44 Å, where As had 3 Se at 2.39 to 2.45 Å (of which 1 Se is now 3.02 Å away), and lies 1.3 Å off the site.", "The atoms then move, by 6.3 amu^½ Å in mass-weighted distance, and give 0.24 eV to phonons, so the emission peaks at 0.91 eV. Of that relaxation, 0.04 eV is the correction for the cell's size, mostly for the ions' polarisation beyond it. The motion and its forces are only those within the cell. By the forces that set off that motion, the phonons' mean energy is 16 meV, and so the Huang–Rhys factor is 15. That makes the band 0.15 eV wide at half its height in the cold, and 0.27 eV at 300 K. The two states' parabolas cross 0.85 eV up, which is the classical barrier to capture without light. Any error in HSE06's gap passes into these energies. Stiff modes rule the phonons' mean energy, so the Huang–Rhys factor is a lower bound. This isn't the light of a transition within Au's own d or f shells, which wasn't calculated. In our tests of an earlier version of this method in GaN, emission peaks were 0.15 to 0.9 eV too low, or 4 to 26% of its gap.", "Where Au has a partly filled d or f shell, its levels are less sure, since r²SCAN misplaces such a shell. That near the valence-band top, and at so high a charge, (+2/+1) may not lie in the gap at all, given the error of the correction for the cell's size. No sure result came of the search for a distortion that traps a hole at a charge of 0, so a lower state at a charge of +1 may have been missed.", "These further numbers aren't settled. At a charge of +1 the search for a trapped hole found one that is bound by 0.07 eV, but its level reached the gap's other edge, where this method can't follow it. The distortion that traps the hole costs 0.41 eV, so that its light would peak at 1.51 eV.", "With the Fermi level less than 0.20 eV below the conduction-band bottom its energy is below zero, so it would form until it had pushed the Fermi level back.", "The level (+2/+1) lies inside r²SCAN's own valence band, and would leave the gap if it moved with that edge to HSE06's. The charge +1 is stable by only 0.04 eV, which is within this method's error, so it may not be stable at all.", "The chemical potentials rest on energies at 0 K in r²SCAN+rVV10, by our DFT code, of the elements, the host and any competing phases, each relaxed within its symmetry and searched for lower magnetic states in small cells. Those phases were picked from lists of known and predicted crystals by earlier calculations and learned potentials' estimates, so one may have been missed. Unmeasured cells that seem to be only the host with a little of the guest weren't counted."], "on HSE06": ["Our DFT code then relaxed the perfect cell and seven of the defect's structures in HSE06, on the same lattice but without dispersion forces. The perfect cell's atoms moved by up to 0.03 Å, which gained 0.11 eV, and the defect's structures were given the same moves beforehand. The valence-band top and the gap of 2.04 eV are HSE06's by our DFT code for the crystal's own cell, whose atoms were relaxed likewise, but on a k-mesh and with its symmetry kept. That widened the gap by 0.04 eV.", "At each structure's end our DFT code searched for a lower electronic state, with the net spin free. The atoms were held in that search, so it can miss a state that is lower only once they have moved. For the states that count it found none more than 0.03 eV lower.", "At a charge of 0 the defect was also relaxed from this hybrid's state at a charge of −1, with a further hole put on another Se nearby, which gave no clearly lower state with that hole trapped.", "With r²SCAN+rVV10, VASP also relaxed the states that are stable or nearly so in a larger supercell, of 120 atoms whose images lie 15.7 Å apart, and corrected them likewise. That changed their energies by +0.09 eV at +2, +0.03 eV at +1, 0.00 eV at 0, −0.02 eV at −1 and −0.08 eV at −2. In that cell they and the perfect crystal were last relaxed with four k-points in place of one, which by itself changed their energies by up to 0.02 eV. HSE06 wasn't run in that cell, and its energies at those charges are given the same changes. Any other charge takes the change of the nearest one that was repeated, or of that one's earlier structure where the larger cell chose another.", "As the Fermi level rises through the gap, the defect's charge goes from +2 to 0, then −1, then −2. (+2/0) lies 0.48 eV above the valence-band top and 1.56 eV below the conduction-band bottom. It takes more than one electron at once, but there the charge +1 lies 0.05 eV higher, so near that a negative U isn't shown. (0/−1) lies 0.82 eV above the valence-band top and 1.22 eV below the conduction-band bottom. (−1/−2) lies 1.49 eV above the valence-band top and 0.55 eV below the conduction-band bottom.", "Counting from the valence-band top, the study from r²SCAN+rVV10's energies, in HSE06's gap of 2.00 eV on r²SCAN's structure, has (+2/+1) at 0.24 eV; (+1/0) at 0.33 eV; (0/−1) at 0.84 eV; (−1/−2) at 1.41 eV.", "At a charge of 0, it has 3 Se at 2.41 to 2.48 Å, where As had 3 Se at 2.38 to 2.44 Å, and lies 1.0 Å off the site, and one Se atom has moved 0.8 Å away from the defect's site. At a charge of −1, with one unpaired electron and 57% of the atoms' spin on one Se and one Au, it has 3 Se at 2.43 to 2.61 Å, where As had 3 Se at 2.38 to 2.44 Å, and lies 1.0 Å off the site. At a charge of +2, it has 2 Se at 2.45 to 2.48 Å and 1 As at 2.67 Å, where As had 3 Se at 2.38 to 2.44 Å (of which 2 Se are now 3.20 to 3.95 Å away), and lies 1.6 Å off the site, and one Se atom has moved 1.7 Å towards the defect's site, and two Se have formed a bond of 2.34 Å. At a charge of −2, it has 2 Se at 2.44 Å, where As had 3 Se at 2.38 to 2.44 Å (of which 1 Se is now 3.03 Å away), and lies 1.3 Å off the site.", "The defect's own relaxation in HSE06 gained 0.04 eV at +2, 0.06 eV at +1, 0.03 eV at 0, 0.02 eV at −1 and 0.03 eV at −2.", "At a charge of 0 the defect can capture an electron from the conduction-band bottom, which frees 1.22 eV. The atoms then move, by 6.3 amu^½ Å in mass-weighted distance, and give 0.25 eV to phonons, so the emission peaks at 0.97 eV. Of that relaxation, 0.04 eV is the correction for the cell's size, mostly for the ions' polarisation beyond it. The motion and its forces are only those within the cell. By the forces that set off that motion, the phonons' mean energy is 17 meV, and so the Huang–Rhys factor is 15. That makes the band 0.15 eV wide at half its height in the cold, and 0.27 eV at 300 K. The two states' parabolas cross 0.93 eV up, which is the classical barrier to capture without light. Any error in HSE06's gap passes into these energies. Stiff modes rule the phonons' mean energy, so the Huang–Rhys factor is a lower bound. This isn't the light of a transition within Au's own d or f shells, which wasn't calculated. This hybrid's light, as it's calculated here, wasn't checked against measurement.", "Where Au has a partly filled d or f shell, its levels are less sure, since its starting structures and spins come from semilocal functionals, and a hybrid too can misplace such a shell. No sure result came of the search for a distortion that traps a hole at a charge of 0, so a lower state at a charge of +1 may have been missed.", "The search can miss holes that are trapped on separate anions, and the hybrid was given a further start for them only where its notes say so, on one choice of atoms. So a state with several holes may lie lower than any here, by some tenths of an eV or more, which would move or add levels on the valence band's side.", "A further hole began with its spin parallel to the others. "], "on DD-RSH-CAM": ["Our DFT code then relaxed the perfect cell and seven of the defect's structures in DD-RSH-CAM, on the same lattice but without dispersion forces. The perfect cell's atoms moved by up to 0.03 Å, which gained 0.12 eV, and the defect's structures were given the same moves beforehand. The valence-band top and the gap of 2.16 eV are DD-RSH-CAM's by our DFT code for the crystal's own cell, whose atoms were relaxed likewise, but on a k-mesh and with its symmetry kept. That widened the gap by 0.04 eV. DD-RSH-CAM's share of exact exchange falls from 100% at short range to 11% at long range, which is the inverse of the crystal's electronic permittivity, and is half way between at 0.4 Å.", "At each structure's end our DFT code searched for a lower electronic state, with the net spin free. The atoms were held in that search, so it can miss a state that is lower only once they have moved. For the states that count it found none more than 0.03 eV lower.", "At a charge of 0 the defect was also relaxed from this hybrid's state at a charge of −1, with a further hole put on another Se nearby, which gave no clearly lower state with that hole trapped.", "With r²SCAN+rVV10, VASP also relaxed the states that are stable or nearly so in a larger supercell, of 120 atoms whose images lie 15.7 Å apart, and corrected them likewise. That changed their energies by +0.09 eV at +2, +0.03 eV at +1, 0.00 eV at 0, −0.02 eV at −1 and −0.08 eV at −2. In that cell they and the perfect crystal were last relaxed with four k-points in place of one, which by itself changed their energies by up to 0.02 eV. DD-RSH-CAM wasn't run in that cell, and its energies at those charges are given the same changes. Any other charge takes the change of the nearest one that was repeated, or of that one's earlier structure where the larger cell chose another.", "As the Fermi level rises through the gap, the defect's charge goes from +2 to 0, then −1, then −2. (+2/0) lies 0.59 eV above the valence-band top and 1.56 eV below the conduction-band bottom. It takes more than one electron at once, but there the charge +1 lies 0.05 eV higher, so near that a negative U isn't shown. (0/−1) lies 0.84 eV above the valence-band top and 1.32 eV below the conduction-band bottom. (−1/−2) lies 1.52 eV above the valence-band top and 0.63 eV below the conduction-band bottom.", "Counting from the valence-band top, the study from r²SCAN+rVV10's energies, in HSE06's gap of 2.0 eV, has (+2/+1) at 0.24 eV; (+1/0) at 0.33 eV; (0/−1) at 0.84 eV; (−1/−2) at 1.41 eV.", "At a charge of 0, it has 3 Se at 2.42 to 2.50 Å, where As had 3 Se at 2.38 to 2.44 Å, and lies 1.0 Å off the site, and one Se atom has moved 0.8 Å away from the defect's site. At a charge of −1, with one unpaired electron and 57% of the atoms' spin on one Se and one Au, it has 3 Se at 2.44 to 2.63 Å, where As had 3 Se at 2.38 to 2.44 Å, and lies 1.0 Å off the site. At a charge of +2, it has 2 Se at 2.47 to 2.50 Å and 1 As at 2.69 Å, where As had 3 Se at 2.38 to 2.44 Å (of which 2 Se are now 3.21 to 3.95 Å away), and lies 1.6 Å off the site, and one Se atom has moved 1.6 Å towards the defect's site, and two Se have formed a bond of 2.34 Å. At a charge of −2, it has 2 Se at 2.46 Å, where As had 3 Se at 2.38 to 2.44 Å (of which 1 Se is now 3.03 Å away), and lies 1.3 Å off the site.", "The defect's own relaxation in DD-RSH-CAM gained 0.06 eV at +2, 0.07 eV at +1, 0.03 eV at 0, 0.02 eV at −1 and 0.04 eV at −2.", "At a charge of 0 the defect can capture an electron from the conduction-band bottom, which frees 1.32 eV. The atoms then move, by 6.3 amu^½ Å in mass-weighted distance, and give 0.25 eV to phonons, so the emission peaks at 1.07 eV. Of that relaxation, 0.04 eV is the correction for the cell's size, mostly for the ions' polarisation beyond it. The motion and its forces are only those within the cell. By the forces that set off that motion, the phonons' mean energy is 16 meV, and so the Huang–Rhys factor is 15. That makes the band 0.15 eV wide at half its height in the cold, and 0.27 eV at 300 K. The two states' parabolas cross 1.2 eV up, which is the classical barrier to capture without light. Any error in DD-RSH-CAM's gap passes into these energies. Stiff modes rule the phonons' mean energy, so the Huang–Rhys factor is a lower bound. This isn't the light of a transition within Au's own d or f shells, which wasn't calculated. This hybrid's light, as it's calculated here, wasn't checked against measurement.", "Where Au has a partly filled d or f shell, its levels are less sure, since its starting structures and spins come from semilocal functionals, and a hybrid too can misplace such a shell. No sure result came of the search for a distortion that traps a hole at a charge of 0, so a lower state at a charge of +1 may have been missed.", "The search can miss holes that are trapped on separate anions, and the hybrid was given a further start for them only where its notes say so, on one choice of atoms. So a state with several holes may lie lower than any here, by some tenths of an eV or more, which would move or add levels on the valence band's side.", "A further hole began with its spin parallel to the others. "]}, "run_times": ["HSE06 single point, with a search for lower states, in our DFT code, 2 runs (60 atoms): 424 to 1,133 s each on 8 vCPUs (Intel Xeon).", "HSE06 relaxation, with a search for lower states, in our DFT code, 8 runs (60 atoms): 377 to 5,099 s each on 8 vCPUs (AMD EPYC, Intel Xeon).", "HSE06 band edges of the host in our DFT code, 2 runs (20 atoms): 47 to 55 s each on 16 vCPUs (AMD EPYC, Intel Xeon).", "HSE06 relaxation of the host's own cell in our DFT code (20 atoms): 133 s on 8 vCPUs (Intel Xeon).", "DD-RSH-CAM single point, with a search for lower states, in our DFT code, 2 runs (60 atoms): 515 to 1,378 s each on 8 vCPUs (AMD EPYC, Intel Xeon).", "DD-RSH-CAM relaxation, with a search for lower states, in our DFT code, 8 runs (60 atoms): 1,051 to 12,419 s each on 8 vCPUs (AMD EPYC, Intel Xeon).", "DD-RSH-CAM band edges of the host in our DFT code, 2 runs (20 atoms): 36 to 51 s each on 16 vCPUs (AMD EPYC).", "DD-RSH-CAM relaxation of the host's own cell in our DFT code (20 atoms): 84 s on 8 vCPUs (AMD EPYC).", "HSE06 single point of a reference in our DFT code, 2 runs (1 to 2 atoms): 9 to 73 s each on 8 vCPUs (AMD EPYC, Intel Xeon).", "r²SCAN+rVV10 single point, with a search for lower states, in our DFT code, 6 runs (60 atoms): 82 to 297 s each on 8 vCPUs (AMD EPYC, Intel Xeon).", "r²SCAN+rVV10 single point of a reference in our DFT code, 2 runs (1 to 2 atoms): 4 to 7 s each on 8 vCPUs (AMD EPYC, Intel Xeon).", "G₀W₀ of the host in our DFT code (20 atoms): 68 s on 16 vCPUs (Intel Xeon).", "G₀W₀ of a doped supercell in our DFT code, 3 runs (60 atoms): 93 to 98 s each on 16 vCPUs (AMD EPYC)."]}